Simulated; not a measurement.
{"formula": "Mg4Ir7Si6", "space_group": "Im-3m", "property": "Bader charges", "method": {"name": "r²SCAN, with Bader's analysis of the density", "program": "our DFT code", "known_error": "In our tests on over 100 crystals, our DFT code's and VASP's mean charges of an element differed by 0.01 e in the median, and by about 0.3 e at most, in perchlorates, where our DFT code's match a calculation with all the electrons."}, "notes": ["Sites are numbered by element in the order of the structure's list, and are given only where an element's atoms differ by 0.05 e or more.", "A Bader charge is not an oxidation state: in a salt it's usually smaller, and in an alloy it also counts how the atoms share the space.", "Our own script averages the atoms' charges, and gives any maximum of the density on a bond between two like atoms of a non-metal or metalloid to those atoms.", "Electrons between the atoms, as in an electride, count as an atom's unless the density has a maximum there.", "The values leave out spin–orbit coupling."], "values": {"mean_charges_e": {"Mg": 1.67, "Ir": -1.39, "Si": 0.51}, "charges_of_unlike_sites_e": {"Ir1": -1.59, "Ir2": -1.36}, "mean_basin_volumes_Å3": {"Mg": 5.3, "Ir": 21.4, "Si": 13.5}}, "structure": {"cell": {"a": 7.955}, "sites": [["Mg", "8c", 0.25, 0.25, 0.25], ["Ir", "2a", 0, 0, 0], ["Ir", "12d", 0.25, 0, 0.5], ["Si", "12e", 0.3137, 0, 0]], "relaxed_in": "r²SCAN", "starting_structure": "a calculated one from the Alexandria database"}, "ground_state": {"method": "r²SCAN", "program": "our DFT code", "energy_above_hull_meV_per_atom": 74, "magnetic_order": "none"}, "run_times": {"this_property": ["Our DFT code, r²SCAN single point with Bader charges (17 atoms, 7×7×7 k-mesh): 38 s on 4 vCPUs (AMD EPYC)."]}}